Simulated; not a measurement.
{"film": "amorphous In₂O₃", "defect": "an oxygen vacancy", "method": "Plane-wave PAW DFT in VASP 6.6.1, with the potentials In_d, Ga_d_GW, Zn, O and H, at 450 eV, in a periodic amorphous cell of about 72 metal atoms, made self-consistent at the one k-point (¼, ¼, ¼). Each run begins with a rough one in PBEsol, which in a charged cell gives a BRMIX warning, as it starts from neutral atoms. Every run is a single point at a structure that r²SCAN relaxed in our DFT code, in a cell that a learned potential had quenched. A defect's structure is a minimum from a search about one site. It needn't be the lowest there, nor its charge the stable one. The cell has one defect for about 100 O, and a uniform background cancels any charge. Its O are matched to the perfect film's by the least movement, which also names any vacant site, and a distance from the defect is from the nearest of that site and its H. r²SCAN and LAK are meta-GGAs, and HSE06 is a screened hybrid. A quadrupole coupling, as NMR sees it, is C_Q = eQV_zz/h, where V_zz is the largest principal value in size of the electric field gradient at the nucleus, with the atoms at rest and no spin. η is that tensor's asymmetry, from 0 to 1, and near 1 the sign of C_Q means little. Q is 2.85783 for ²H, −25.58 for ¹⁷O, 772 for ¹¹⁵In, 107 for ⁷¹Ga and 122 for ⁶⁷Zn, in mb (Pyykkö, Mol. Phys. 116, 1328, 2018), the last good to 8%. The cores are frozen, so their polarisation is left out. The atoms described are any H, any hydroxyl's O, the nearest metal to any H on metal and, where electrons are trapped, the nearby metal or pair of metals whose spheres gain most s electrons in r²SCAN. Beside an H, those must also match the metals that hold the electrons in our DFT code. If that leaves no O or no metal, the most changed one is added, which is that within 4 Å whose 1s level the defect moves most, up or down. In, Ga and Zn count as bonded to O within 2.65, 2.35 and 2.5 Å, and to H within 2.45, 2.2 and 2.25, and H to O within 1.3.", "film's_making": "The film is modelled by 7 cubic, periodic and stoichiometric cells of 180 atoms, with no surface and no hydrogen of their own. A learned potential cooled each from a melt, at 30 K/ps from 1,900 to 700 K, at no pressure. Most compositions were cooled more slowly, but those like this one then tend to crystallise. 5 more of this film's cells were dropped for beginning to crystallise. r²SCAN relaxed the cells to zero pressure, though a cube keeps a shear stress of about 1 GPa, and aged them: it put a vacancy (neutral, and +2) or a proton at each O, or a hydride beside each metal atom, relaxed, undid that and relaxed again, and kept any form that was over 0.04 eV lower with no O–O or metal–metal bond. A wider search can still find lower ones. A sputtered or ALD film isn't made so, and its structure may differ.", "known_errors": "Against PySCF's r²SCAN with all electrons in 11 small molecules, the gradients at In, Ga and Zn were on average 10 to 12% too small with the usual potentials, and 2 to 4% with semicore ones, which free the next s and p shells. With either they were about 4% too small at O, and 3% too large at H. In four cells of amorphous InGaZnO₄, semicore potentials raised In's by 10%, Ga's by 9% and Zn's by 4%. No value here is corrected for that. In five defects' cells with the usual potentials, a cutoff of 600 eV or four k-points moved an element's in r²SCAN by under 1% on average. No larger cell was tried, and no second code has repeated a film.", "lab_check": "Against seven measured couplings of Zn, Ga and O in crystalline oxides and hydroxides, r²SCAN's median miss was 20%, which misses our bar of 15%, LAK's 20% and HSE06's 18%. r²SCAN's were 20 to 26% too small at three Ga, 43% at the one Zn, and up to 17% too large at three O. With semicore potentials, which we tried afterwards, its median miss was 18%. We found none at In or H, or in a film.", "series": "Quadrupole couplings: oxygen vacancies in amorphous In₂O₃", "cell": {"name": "cell 4, site 143", "atoms_with_no_defect": "In72 O108", "side_Å": 13.44, "film's_density_g/cm³": 6.77}, "charge": "+2", "metals_about_the_vacant_site_in_the_perfect_film": "In3", "atoms_within_4_Å_of_the_defect_or_described_below,_by_their_numbers_in_this_cell,_xyz_in_Å": "the vacant site: 0.00 0.00 0.00; O 85: -1.09 -1.38 -1.75; In 29: -0.01 -2.26 1.12; In 24: -0.73 0.53 -2.54; O 129: -0.78 -0.83 2.50; O 178: 2.01 -1.34 1.35; In 32: 2.67 0.61 0.71; In 67: -2.15 0.58 1.93; O 143: 1.50 1.50 2.15; O 161: -1.51 2.42 1.08; O 74: -2.46 1.37 -1.62; O 81: 2.41 1.81 -1.28; O 160: 1.08 -0.33 -3.13; O 156: -3.44 -0.16 0.52; O 139: -1.82 -3.05 0.31; In 31: 0.42 3.17 1.74; In 57: -3.13 -1.66 -0.94; O 83: 3.52 -0.61 -0.84; In 60: -1.72 3.17 -0.91; O 119: 1.26 -3.58 -0.07; O 122: -0.43 2.73 -2.73; In 69: 0.28 -2.31 -3.20; O 112: 0.15 3.96 -0.29", "nuclei": [{"nucleus": "¹⁷O of atom 85", "is": "the most changed O within 4 Å", "neighbours_(and_how_many_O_each_metal_has)": "In at 2.10 Å (5 O), In at 2.21 Å (6 O), In at 2.21 Å (6 O)", "from_the_defect_Å": 2.48, "in_the_perfect_film": "In at 2.10 Å (6 O), In at 2.19 Å (6 O), In at 2.19 Å (6 O)", "moved_from_there_Å": 0.58, "in_the_perfect_film_in_r²SCAN": {"C_Q_MHz": 4.59, "η": 0.72}, "C_Q_MHz": {"r²SCAN": 3.27, "LAK": 2.86, "HSE06": 3.62}, "η": {"r²SCAN": 0.32, "LAK": 0.36, "HSE06": 0.32}}, {"nucleus": "¹¹⁵In of atom 32", "is": "the most changed metal within 4 Å", "neighbours": "O at 2.05, 2.15, 2.15, 2.16 and 2.33 Å; nearest metal In at 3.16 Å", "from_the_defect_Å": 2.83, "in_the_perfect_film": "O at 2.08, 2.16, 2.17, 2.23, 2.24 and 2.57 Å; nearest metal In at 3.32 Å", "moved_from_there_Å": 0.62, "in_the_perfect_film_in_r²SCAN": {"C_Q_MHz": -208, "η": 0.82}, "C_Q_MHz": {"r²SCAN": 382, "LAK": 376, "HSE06": 399}, "η": {"r²SCAN": 0.5, "LAK": 0.5, "HSE06": 0.51}}], "other_atoms_within_4_Å": {"columns": "the atom (and its neighbours), its distance from the defect in Å, C_Q in MHz in the perfect film in r²SCAN, the same here in r²SCAN, LAK and HSE06, and η here in r²SCAN", "rows": ["In 29 (5 O, was 6 O) 2.52 96 264 260 281 0.12", "In 24 (5 O, was 6 O) 2.69 -146 308 304 329 0.45", "O 129 (In3, was In4) 2.74 3.37 5.16 4.78 5.42 0.64", "O 178 (In4) 2.77 -2.02 2.53 2.47 2.59 0.27", "In 67 (5 O) 2.94 269 189 188 199 0.49", "O 143 (In3) 3.01 5.58 5.26 4.86 5.54 0.33", "O 161 (In4) 3.05 -1.18 -1.28 -1.21 -1.35 0.53", "O 74 (In4) 3.25 3.89 4.35 4.04 4.59 0.33", "O 81 (In4) 3.27 -1.85 -2.14 -2.05 -2.24 0.34", "O 160 (In3) 3.33 5.53 5.66 5.18 5.96 0.36", "O 156 (In4) 3.48 2.81 2.77 2.63 2.85 0.85", "O 139 (In4) 3.56 2.62 2.65 2.53 2.74 0.70", "In 31 (5 O) 3.64 -187 183 182 193 0.69", "In 57 (6 O) 3.66 129 129 129 136 0.66", "O 83 (In4) 3.67 -1.22 1.54 1.42 1.63 0.35", "In 60 (5 O) 3.71 152 226 226 238 0.35", "O 119 (In4) 3.79 -1.96 -2.52 -2.31 -2.68 0.51", "O 122 (In4) 3.89 1.87 -1.68 -1.58 -1.78 0.95", "In 69 (6 O) 3.96 184 175 172 184 0.24", "O 112 (In4) 3.98 1.88 1.82 1.56 2.03 0.46"]}, "run_times": ["r²SCAN ground state, with core levels and field gradients, in VASP, 2 runs (179 to 180 atoms): 641 to 721 s each on 16 vCPUs (AMD EPYC).", "LAK ground state, with core levels and field gradients, in VASP (179 atoms): 663 s on 16 vCPUs (Intel Xeon).", "HSE06 ground state, with core levels and field gradients, in VASP (179 atoms): 3,178 s on 16 vCPUs (AMD EPYC)."]}